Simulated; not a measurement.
{"formula": "Mg14NiVO16", "space_group": "Pmmm", "property": "relaxed structure and formation energy", "method": {"name": "r²SCAN+U (U = 2.4 eV on Ni and 1 eV on V)", "program": "dft", "known_error": "On oxides and halides with a U in our tests, it missed measured formation enthalpies by 0.03 eV per atom and volumes by 1% on average. Its competing phases and elements may have used any of our builds. Put on one zero, their energies agreed within 0.13 meV per atom in nine of ten, but about one magnetic run in fifty ended in another state."}, "notes": ["A learned potential took the relaxation's first steps, and DFT finished it. No distortion of lower symmetry was looked for, except any that an order of spins or orbitals brings, so the crystal may be unstable against one.", "The hull is built from a list of measured and predicted phases of these elements, in the same method. Most of those were relaxed by a learned potential and then loosely by DFT, which in a few left the potential's cell as it was.", "The energies of the metals with a U, and of O₂, F₂ and Cl₂, each have a shift that is fitted to measured formation enthalpies.", "A label such as Mg1 counts that element's sites, in the structure's order.", "The formation energy is relative to hcp Mg, Ni's fitted energy, V's fitted energy and O₂'s fitted energy.", "In our tests on oxides, the gap in r²SCAN with a U missed measured ones by 0.5 eV on average, and was about as often too wide as too narrow.", "r²SCAN+U can choose the wrong magnetic order, or give one to a crystal that really has none."], "caution": "Some of these results are doubtful; see the notes after them.", "values": {"formation_energy_eV_per_atom": -2.874, "energy_above_hull_meV_per_atom": 32, "band_gap_eV": 1.67, "density_g_per_cm3": 3.92, "volume_Å3_per_atom": 9.34, "magnetic_order": "antiferromagnetic", "kind_of_order_is_decided_in_this_method": true, "net_moment_μB_per_formula_unit": 0.0, "dimensions_of_bonding": 3, "is_polar": false, "nearest_neighbours_Å": {"Mg–O": 2.07, "Ni–O": 2.07, "V–O": 2.11}, "neighbours": {"Mg1, Mg2, Mg3, Mg4, Mg5, Mg6 and Mg7": "6 O at 2.07 to 2.12 Å [MgO₆ octahedron]", "Ni": "6 O (2 at 2.07, 2 at 2.11 and 2 at 2.12 Å) [NiO₆ octahedron]", "V": "6 O (2 at 2.11, 2 at 2.14 and 2 at 2.15 Å) [VO₆ octahedron]", "O1, O2, O7 and O9": "6 Mg at 2.10 to 2.12 Å", "O3": "4 Mg (2 at 2.09 and 2 at 2.10 Å) and 2 Ni at 2.11 Å", "O4": "2 V at 2.11 Å and 4 Mg (2 at 2.11 and 2 at 2.12 Å)", "O5": "5 Mg (1 at 2.09, 2 at 2.10 and 2 at 2.11 Å) and 1 Ni at 2.12 Å", "O6": "5 Mg (1 at 2.07, 2 at 2.11 and 2 at 2.12 Å) and 1 V at 2.15 Å", "O8": "1 Ni at 2.07 Å, 4 Mg (2 at 2.10 and 2 at 2.11 Å) and 1 V at 2.14 Å"}, "shortest_distances_of_other_pairs_Å": {"Mg–Mg": 2.96, "Mg–Ni": 2.97, "Mg–V": 2.98}, "lowest_mixture_of_other_formulas": [{"formula": "MgO", "space_group": "Fm-3m", "share_of_atoms": 0.75, "formation_energy_eV_per_atom": -3.047, "structure_is_from": "the Materials Project"}, {"formula": "Mg3NiO4", "space_group": "Pm-3m", "share_of_atoms": 0.125, "formation_energy_eV_per_atom": -2.607, "structure_is_from": "the Materials Project"}, {"formula": "MgV2O4", "space_group": "I4_1/a", "share_of_atoms": 0.109, "formation_energy_eV_per_atom": -2.7, "structure_is_from": "the Materials Project"}, {"formula": "Ni", "share_of_atoms": 0.016}], "energy_above_that_mixture_meV_per_atom": 32}, "structure": {"cell": {"a": 4.214, "b": 8.422, "c": 8.425}, "sites": [["Mg", "1a", 0, 0, 0], ["Mg", "1c", 0, 0, 0.5], ["Mg", "2o", 0.5, 0.2511, 0], ["Mg", "2p", 0.5, 0.2493, 0.5], ["Mg", "2s", 0.5, 0, 0.2498], ["Mg", "2t", 0.5, 0.5, 0.2481], ["Mg", "4u", 0, 0.2502, 0.249], ["Ni", "1e", 0, 0.5, 0], ["V", "1g", 0, 0.5, 0.5], ["O", "1b", 0.5, 0, 0], ["O", "1d", 0.5, 0, 0.5], ["O", "1f", 0.5, 0.5, 0], ["O", "1h", 0.5, 0.5, 0.5], ["O", "2m", 0, 0.2486, 0], ["O", "2n", 0, 0.2452, 0.5], ["O", "2q", 0, 0, 0.2492], ["O", "2r", 0, 0.5, 0.2459], ["O", "4v", 0.5, 0.2507, 0.2499]], "relaxed_in": "r²SCAN+U (U = 2.4 eV on Ni and 1 eV on V)", "before_relaxation": {"source": "a calculated one from the Materials Project", "space_group": "Pmmm", "cell": {"a": 4.273, "b": 8.528, "c": 8.53}, "sites": [["Mg", "1a", 0, 0, 0], ["Mg", "1c", 0, 0, 0.5], ["Mg", "2o", 0.5, 0.2511, 0], ["Mg", "2p", 0.5, 0.2491, 0.5], ["Mg", "2s", 0.5, 0, 0.2498], ["Mg", "2t", 0.5, 0.5, 0.2477], ["Mg", "4u", 0, 0.2501, 0.2488], ["Ni", "1e", 0, 0.5, 0], ["V", "1g", 0, 0.5, 0.5], ["O", "1b", 0.5, 0, 0], ["O", "1d", 0.5, 0, 0.5], ["O", "1f", 0.5, 0.5, 0], ["O", "1h", 0.5, 0.5, 0.5], ["O", "2m", 0, 0.2487, 0], ["O", "2n", 0, 0.2448, 0.5], ["O", "2q", 0, 0, 0.2491], ["O", "2r", 0, 0.5, 0.2453], ["O", "4v", 0.5, 0.2506, 0.2499]]}}, "notes_on_the_results": {"notes": ["Through its 6 O, each Mg shares edges with 8 to 12 Mg, 0 to 2 Ni and 0 to 2 V, and corners with 4 to 6 Mg (Mg–O–Mg 178 to 180°), 0 to 2 Ni and 0 to 2 V. Through its 6 O, Ni shares edges with 12 Mg, and corners with 2 Mg, 2 Ni (Ni–O–Ni 180°) and 2 V. Through its 6 O, V shares edges with 12 Mg, and corners with 2 Mg, 2 Ni and 2 V (V–O–V 180°).", "Another structure of this formula, one from the Materials Project in space group P4/mmm, lies 1 meV per atom below the crystal, which counts as a tie, and has nearly the same volume.", "The lowest calculated mixture of competing phases rests on the fitted energy of Ni, with which that metal's compounds are usually off by 0.1 eV for each of its atoms, and seldom by over 0.3. Alloys and other metal-rich compounds of Ni are left out in r²SCAN+U, and one of them might lower the mixture.", "Occupations of the d shells' natural orbitals, out of 1 for each spin, with U = 2.4 eV on Ni and 1 eV on V: Ni, majority 1.00 × 4, 0.99 and minority 1.00 × 3, 0.16, 0.15; V, majority 0.99 × 3, 0.16 × 2 and minority 0.14, 0.13, 0.06 × 2, 0.05.", "Whether the band gap is direct is left open, since the calculated cell, of 64 atoms, is nearly 32 copies of a smaller one, whose bands it folds together."]}, "run_times": {"relaxation_and_ground_state": ["The learned potential PET-OMat, first guess at the structure, which DFT may not use (32 atoms): 9 s on 4 vCPUs (AMD EPYC).", "r²SCAN+U single point, 2 runs (32 atoms): 27 s (72 k-points, light settings) and 31 s (32 k-points, spin-polarised) on 4 vCPUs (AMD EPYC).", "r²SCAN+U single point, 19 runs (spin-polarised): from 12 s (32 atoms, 72 k-points, light settings) to 52 s (64 atoms, 90 k-points) on 16 vCPUs, summing to 7.8 min.", "r²SCAN+U relaxation, 2 runs (spin-polarised): 23 s (32 atoms, 72 k-points, 5 steps) and 83 s (64 atoms, 90 k-points, 4 steps) on 16 vCPUs (AMD EPYC).", "r²SCAN+U single point with band energies, 2 runs (64 atoms, 90 k-points, spin-polarised): 69 s (bands at 25 k-points) and 99 s (bands at 51 k-points) on 16 vCPUs (AMD EPYC).", "Together these used 3.4 vCPU-hours."]}}